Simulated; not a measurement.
{"formula": "BaTeS3", "space_group": "Pnma", "property": "point defect", "of": {"defect": "Co on Te's site"}, "method": {"name": "DD-RSH-CAM supercell at one k-point, with the atoms held where r²SCAN+rVV10 left them after a search in PBEsol, and corrected for its size", "program": "VASP 6.6.1, with our DFT code for the band gap and the permittivities, and pydefect 0.10.1 for the correction", "known_error": "Only four levels of V to Ni in semiconductors were checked, which were 0.5 eV from measured ones on average and up to 1.2."}, "notes": ["Charges from +3 to −3 were calculated, in a supercell of 60 atoms whose images lie 10.2 Å apart. There, at one mean-value k-point, away from Γ, VASP relaxed 45 defect structures with PBEsol, and then, with r²SCAN+rVV10, the best at each charge that the defect held. A relaxation stops, often at its first step in the second functional, once it is predicted to gain under 4 meV more in the first or 8 meV in the second, and that gain is counted. One that runs out of steps may have up to 50 meV left. The size correction (after Kumagai and Oba) uses a static permittivity of 11.0 to 17.4 by axis.", "Where Co has a partly filled d or f shell, its levels are less sure, since its structures and spins come from semilocal functionals, and a hybrid too can misplace such a shell.", "Only the nearest neighbours are listed, so longer bonds may be left out.", "The remaining notes are on the crystal's structure and ground state.", "The gap in r²SCAN+rVV10 is typically 20 to 30% too narrow, by our tests."], "caution": "Some of these results are doubtful; see the notes after them.", "values": {"host_band_gap_eV": 3.13, "stable_charges": [2, 1, -2], "further_charges_may_be_stable": true, "transition_levels": [{"charges": "+2/+1", "above_valence_band_eV": 0.46, "below_conduction_band_eV": 2.67}, {"charges": "+1/-2", "above_valence_band_eV": 1.33, "below_conduction_band_eV": 1.8}]}, "structure": {"cell": {"a": 7.435, "b": 6.912, "c": 10.981}, "sites": [["Ba", "4c", 0.245, 0.25, 0.0869], ["Te", "4c", 0.4767, 0.25, 0.7552], ["S", "4c", 0.1309, 0.25, 0.5556], ["S", "8d", 0.1232, 0.514, 0.8416]], "relaxed_in": "r²SCAN+rVV10", "starting_structure": "a calculated one from the Materials Project"}, "ground_state": {"method": "r²SCAN+rVV10", "program": "our DFT code", "energy_above_hull_meV_per_atom": 0, "magnetic_order": "none"}, "notes_on_the_results": {"notes": ["VASP then ran DD-RSH-CAM on seven of the defect's structures and on the perfect cell, with the atoms held. Those are the states that were stable in r²SCAN or might become so, with any other spin that lay lowest in PBEsol but that neither of the two could hold, and the hybrid hasn't tested any other charge. The valence-band top is the perfect cell's highest level, moved by r²SCAN's step from its k-point to the true top, and the gap of 3.1 eV is DD-RSH-CAM's by our DFT code. These values leave out spin–orbit coupling, which narrows the ground state's gap by 0.03 eV. DD-RSH-CAM's share of exact exchange falls from 100% at short range to 17% at long range, which is the inverse of the crystal's electronic permittivity, and is half way between at 0.4 Å.", "As the Fermi level rises through the gap, the defect's charge goes from +2 to +1, then −2. (+2/+1) lies 0.46 eV above the valence-band top and 2.67 eV below the conduction-band bottom. (+1/−2) lies 1.33 eV above the valence-band top and 1.80 eV below the conduction-band bottom. It takes more than one electron at once (negative U), and there the charge 0 lies 0.81 eV higher and −1 lies 0.08 eV higher.", "Counting from the valence-band top, the study from r²SCAN+rVV10's energies, in HSE06's gap of 2.7 eV, has (+3/+2) at 0.22 eV; (+2/+1) at 0.68 eV; (+1/0) at 0.79 eV; (0/−1) at 1.18 eV; (−1/−2) at 1.71 eV. That puts (+3/+2) 2.46 eV, (+2/+1) 2.00 eV, (+1/0) 1.89 eV, (0/−1) 1.50 eV and (−1/−2) 0.97 eV below HSE06's conduction-band bottom.", "At a charge of −2, with three unpaired electrons and 96% of the atoms' spin on one Co, it has 4 S at 2.26 to 2.37 Å, where Te had 3 S at 2.38 Å, and lies 0.5 Å off the site, and one S atom has moved 1.0 Å towards the defect's site. At a charge of +1, with two unpaired electrons and 84% of the atoms' spin on one Co, it has 5 S at 2.23 to 2.37 Å, where Te had 3 S at 2.38 Å, and lies 0.8 Å off the site, and one S atom has moved 1.6 Å off its site, and two S have formed a bond of 2.05 Å. At a charge of +2, with one unpaired electron and 88% of the atoms' spin on one Co, it has 5 S at 2.13 to 2.49 Å, where Te had 3 S at 2.38 Å (of which 1 S is now 3.02 Å away), and lies 1.3 Å off the site, and one S atom has moved 1.5 Å towards the defect's site, and two S have formed a bond of 2.04 Å.", "At a charge of −1, DD-RSH-CAM leaves a force of 1.7 eV/Å, net of any in the perfect cell, on an atom of a localised state that misses being stable by 0.08 eV, so that state might gain up to some tenths of an eV by relaxing.", "In r²SCAN another spin lay about as low at a charge of +1 and −1. The hybrid may not have been run with that spin, so such a charge may be more stable than it seems here."]}, "run_times": {"this_property": ["Our DFT code, r²SCAN DFPT permittivity and Born charges with their ground state (20 atoms, 36 k-points, 75-point k-mesh for the density and further k-points of its own for the field's response): 75 s on 16 vCPUs (AMD EPYC).", "Our DFT code, RPA@r²SCAN dielectric matrix at one q-point with its ground state (20 atoms, 2 k-points, 2,354 empty bands, 100 eV screening cutoff): 2.4 min on 16 vCPUs (AMD EPYC).", "Our DFT code, DD-RSH-CAM single point (20 atoms, 24 k-points): 1.7 min on 32 vCPUs (AMD EPYC).", "Our DFT code, DD-RSH-CAM's screened stand-in single point with band energies (20 atoms, 24 k-points, bands at 3 k-points): 3.0 min on 32 vCPUs (AMD EPYC).", "Our DFT code, r²SCAN single point, 2 runs (20 atoms): 11 s (24 k-points) and 19 s (72 k-points) on 4 vCPUs (AMD EPYC).", "Our DFT code, r²SCAN single point with band energies, 2 runs (20 atoms, 24 k-points): 7 s (bands at 16 k-points) and 10 s (bands at 44 k-points) on 16 vCPUs (AMD EPYC).", "Our DFT code, r²SCAN single point with band energies (20 atoms, 24 k-points, bands at 14 k-points): 16 s on 4 vCPUs (AMD EPYC).", "Our DFT code, HSE06 single point with band energies (20 atoms, 24 k-points, bands at 3 k-points): 2.4 min on 32 vCPUs (AMD EPYC).", "Our DFT code, r²SCAN single point with band energies (20 atoms, 54 k-points, bands at 4 k-points): 27 s on 4 vCPUs (AMD EPYC).", "Our DFT code, r²SCAN DFPT Γ-point phonons, permittivity and Born charges with their ground state (20 atoms, 36 k-points, 75-point k-mesh for the density and further k-points of its own for the field's response): 2.1 min on 16 vCPUs (AMD EPYC).", "Our DFT code, r²SCAN DFPT Γ-point phonons with their ground state (20 atoms, 96 k-points): 2.2 min on 16 vCPUs (AMD EPYC).", "pydefect, finite-size charge corrections, 59 runs: 2 to 4 s each on 4 vCPUs, summing to 2.5 min.", "Its runs, timed or not, include those on the perfect crystal, and the semilocal search for the defect's structures."]}}